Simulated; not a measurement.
{"material": "amorphous Mg₀.₈Ta₀.₂O₁.₃ on SiGe₃", "family": "amorphous insulators on silicon, germanium and other cubic channels", "design": {"channel": "SiGe3", "host": "Mg", "guest": "Ta", "share": 0.2, "nitrogen": 0}, "what": "one cell of amorphous Mg₀.₈Ta₀.₂O₁.₃", "formula": "Mg40Ta10O65", "method": "Quenched from the melt with the learned potential PET-MAD, which also gave the vibrations, and relaxed with its cell in r²SCAN (our DFT code). The gap with vibrations is from one snapshot, so its difference from the gap at rest is noisy. A gap is at Γ. It passes over one filled level for every 20 anions, and up to as many empty ones that are spread over fewer than ten atoms. The optical permittivity is from r²SCAN in VASP.", "check_against_measurements": {"summary": "This method failed its check, against internal photoemission from one group on 12 channels and photoemission from seven groups on silicon. Between channels, a change in the insulator's conduction edge over the channel's valence edge was 0.68 eV off (root mean square), where 0.5 was allowed and predicting no change gives 0.70. A change of insulator was 0.69 eV off for electrons, against 0.64, and 0.87 for holes, against 0.92. Without silica, both were about twice as far off as predicting no change. Against internal photoemission, the conduction edges of insulators other than silica lay 0.5 eV too low on silicon, on average, and 0.5 eV too high on germanium. Barriers for holes were 0.7 eV too high on average, and Al₂O₃'s and HfO₂'s on silicon 0.9 to 2.3 eV too high. Nine of the alloy channels weren't compared, SiGe among them. The channel's gap, which the barrier for electrons subtracts, is unchecked, as are the density, the permittivity and the bonds.", "properties": {}}, "caveats": ["By our own rule, a cell is partly crystallised if its cations' strongest Bragg peak is over half a perfect crystal's. Glassy ones have 0.15 to 0.4 of it, and some lie between.", "The hybrid's gaps of these glasses can miss those of real films by about 2 eV either way. Silica's is 9.9 eV against a measured 8.9 (Afanas'ev and Stesmans, 2000)."], "quench_ps": 14.7, "partly_crystallised": false, "density_g_cm3": 4.414, "optical_permittivity_zz": 3.056, "gap_ev": {"r2scan": 3.987, "hse06": 5.001, "dielectric_dependent_pbe0": 6.467, "dielectric_dependent_pbe0_with_vibrations": 6.181}, "cations": {"Mg": {"anions_around": 4.525, "median_bond_angstrom": 2.015}, "Ta": {"anions_around": 5.4, "median_bond_angstrom": 1.941}}, "largest_force_left_ev_angstrom": 0.014, "structure_from_learned_potential": {"lattice_angstrom": [[11.3, 0.0, 0.0], [0.0, 11.3, 0.0], [0.0, 0.0, 11.3]], "sites_fractional": [["O", 0.5508, 0.7165, 0.7013], ["Mg", 0.04, 0.2912, 0.583], ["Mg", 0.3272, 0.4044, 0.1656], ["O", 0.0735, 0.1368, 0.2039], ["Ta", 0.6638, 0.7808, 0.0611], ["O", 0.5395, 0.5264, 0.5696], ["Ta", 0.669, 0.0427, 0.2706], ["Mg", 0.2198, 0.6268, 0.9333], ["O", 0.596, 0.516, 0.3281], ["O", 0.2863, 0.1561, 0.3918], ["O", 0.2031, 0.995, 0.9486], ["O", 0.0936, 0.7504, 0.9012], ["O", 0.7437, 0.8228, 0.6222], ["O", 0.3391, 0.8865, 0.4625], ["O", 0.5301, 0.9883, 0.5847], ["Mg", 0.3858, 0.668, 0.1377], ["Ta", 0.073, 0.8153, 0.7497], ["O", 0.6535, 0.1508, 0.1329], ["O", 0.6849, 0.9093, 0.3746], ["Mg", 0.1256, 0.5789, 0.2099], ["Mg", 0.8143, 0.206, 0.0937], ["Mg", 0.1799, 0.8593, 0.0582], ["Mg", 0.8152, 0.9141, 0.4889], ["Ta", 0.4641, 0.563, 0.4129], ["Mg", 0.9657, 0.0163, 0.1357], ["O", 0.9061, 0.3436, 0.1486], ["Mg", 0.452, 0.9394, 0.1376], ["Mg", 0.1745, 0.5031, 0.608], ["Mg", 0.362, 0.0242, 0.8809], ["Ta", 0.6708, 0.6761, 0.5932], ["O", 0.3151, 0.6009, 0.5459], ["O", 0.6423, 0.1666, 0.393], ["O", 0.9066, 0.0911, 0.9965], ["O", 0.0057, 0.7023, 0.6507], ["O", 0.9976, 0.4016, 0.8931], ["Mg", 0.3292, 0.2566, 0.6706], ["O", 0.6386, 0.9281, 0.1434], ["O", 0.2169, 0.4619, 0.0203], ["O", 0.1241, 0.9608, 0.3757], ["Mg", 0.8387, 0.4726, 0.5327], ["O", 0.2085, 0.3359, 0.5722], ["Mg", 0.2585, 0.7263, 0.4378], ["O", 0.1519, 0.5229, 0.7839], ["O", 0.2966, 0.0974, 0.7288], ["Mg", 0.8467, 0.9634, 0.9027], ["O", 0.7138, 0.3633, 0.494], ["O", 0.7314, 0.0336, 0.797], ["O", 0.0018, 0.1899, 0.7248], ["Mg", 0.9677, 0.6815, 0.4779], ["Mg", 0.5742, 0.3352, 0.3639], ["Mg", 0.9739, 0.538, 0.7606], ["Mg", 0.4729, 0.7551, 0.8761], ["O", 0.9757, 0.5694, 0.1105], ["O", 0.4432, 0.515, 0.0856], ["O", 0.8036, 0.2964, 0.9403], ["Mg", 0.199, 0.1275, 0.0754], ["O", 0.9784, 0.2611, 0.4165], ["Mg", 0.1365, 0.0869, 0.8049], ["Mg", 0.8695, 0.0833, 0.6876], ["O", 0.8994, 0.8115, 0.3854], ["O", 0.6898, 0.6792, 0.1847], ["Ta", 0.176, 0.3816, 0.8878], ["Ta", 0.2858, 0.0019, 0.3454], ["O", 0.5387, 0.2786, 0.9333], ["O", 0.8366, 0.0739, 0.2591], ["Mg", 0.4179, 0.6012, 0.6884], ["Mg", 0.0396, 0.3045, 0.2511], ["O", 0.6989, 0.2413, 0.6877], ["O", 0.477, 0.0027, 0.3015], ["O", 0.6335, 0.7049, 0.9158], ["O", 0.1787, 0.4125, 0.2673], ["O", 0.4891, 0.2883, 0.5992], ["Mg", 0.9537, 0.7213, 0.0212], ["O", 0.2225, 0.6916, 0.0984], ["Mg", 0.5849, 0.1443, 0.563], ["O", 0.4542, 0.9074, 0.8016], ["Mg", 0.6122, 0.9178, 0.7233], ["O", 0.8146, 0.8304, 0.0042], ["O", 0.9776, 0.9506, 0.7722], ["Mg", 0.8088, 0.2182, 0.4429], ["O", 0.798, 0.6248, 0.4714], ["O", 0.3734, 0.6168, 0.8539], ["O", 0.3314, 0.2429, 0.1031], ["Ta", 0.6175, 0.3854, 0.6506], ["O", 0.5751, 0.7187, 0.455], ["Mg", 0.7411, 0.7319, 0.3416], ["O", 0.4792, 0.7893, 0.0583], ["O", 0.278, 0.9591, 0.1816], ["Mg", 0.0027, 0.0906, 0.3729], ["O", 0.8778, 0.5929, 0.8955], ["Mg", 0.6015, 0.4939, 0.1548], ["O", 0.2123, 0.8563, 0.6829], ["O", 0.1358, 0.2213, 0.9284], ["O", 0.9948, 0.4648, 0.5969], ["O", 0.3768, 0.6672, 0.3145], ["O", 0.1075, 0.6774, 0.3668], ["Mg", 0.4436, 0.4583, 0.9146], ["Mg", 0.3632, 0.9504, 0.6503], ["Mg", 0.2545, 0.3269, 0.4057], ["Mg", 0.6843, 0.201, 0.8576], ["O", 0.4039, 0.4103, 0.3851], ["Mg", 0.9571, 0.2287, 0.8925], ["O", 0.7211, 0.493, 0.0321], ["O", 0.7457, 0.5346, 0.6772], ["Ta", 0.8821, 0.4558, 0.0199], ["O", 0.457, 0.06, 0.0196], ["O", 0.5356, 0.3292, 0.1965], ["Ta", 0.4969, 0.2144, 0.0752], ["Mg", 0.7068, 0.5609, 0.8612], ["Mg", 0.5195, 0.8911, 0.4403], ["O", 0.3246, 0.3567, 0.8154], ["O", 0.5725, 0.4555, 0.7944], ["Mg", 0.0426, 0.8246, 0.2974], ["O", 0.8675, 0.0708, 0.5171], ["O", 0.0229, 0.8549, 0.131]]}, "structure_after_r2scan": {"lattice_angstrom": [[11.247, -0.139, 0.198], [-0.139, 11.516, -0.141], [0.198, -0.141, 11.107]], "sites_fractional": [["O", 0.5404, 0.7147, 0.6985], ["Mg", 0.036, 0.2925, 0.5855], ["Mg", 0.3196, 0.4114, 0.1722], ["O", 0.0761, 0.1385, 0.2052], ["Ta", 0.665, 0.7785, 0.0581], ["O", 0.5318, 0.523, 0.569], ["Ta", 0.6652, 0.0428, 0.2673], ["Mg", 0.2158, 0.6247, 0.9357], ["O", 0.5981, 0.5112, 0.3344], ["O", 0.2931, 0.1565, 0.3924], ["O", 0.2013, 0.9971, 0.9497], ["O", 0.0956, 0.7494, 0.9053], ["O", 0.7412, 0.822, 0.6212], ["O", 0.3397, 0.8877, 0.4636], ["O", 0.5362, 0.9853, 0.5821], ["Mg", 0.3842, 0.6668, 0.1363], ["Ta", 0.0774, 0.8138, 0.7539], ["O", 0.6499, 0.144, 0.1282], ["O", 0.685, 0.9081, 0.3644], ["Mg", 0.1181, 0.581, 0.2165], ["Mg", 0.8127, 0.204, 0.0958], ["Mg", 0.1809, 0.8589, 0.0588], ["Mg", 0.8061, 0.9195, 0.485], ["Ta", 0.4595, 0.5616, 0.4114], ["Mg", 0.9668, 0.0183, 0.1348], ["O", 0.9026, 0.3446, 0.1509], ["Mg", 0.4546, 0.938, 0.1335], ["Mg", 0.1732, 0.5, 0.6017], ["Mg", 0.3639, 0.0275, 0.8808], ["Ta", 0.6669, 0.6754, 0.593], ["O", 0.3132, 0.6009, 0.5457], ["O", 0.642, 0.1658, 0.3938], ["O", 0.9112, 0.0925, 0.996], ["O", 0.007, 0.701, 0.6556], ["O", 0.0009, 0.4, 0.8944], ["Mg", 0.3292, 0.254, 0.6572], ["O", 0.6405, 0.9285, 0.1324], ["O", 0.2236, 0.4603, 0.0167], ["O", 0.1238, 0.9675, 0.3856], ["Mg", 0.8426, 0.4785, 0.529], ["O", 0.206, 0.3348, 0.5708], ["Mg", 0.2604, 0.7273, 0.4421], ["O", 0.1565, 0.523, 0.782], ["O", 0.3038, 0.0967, 0.7248], ["Mg", 0.8468, 0.9651, 0.9039], ["O", 0.7214, 0.3632, 0.497], ["O", 0.7389, 0.0363, 0.7954], ["O", 0.0083, 0.1862, 0.7242], ["Mg", 0.9641, 0.6958, 0.4819], ["Mg", 0.5665, 0.3319, 0.3751], ["Mg", 0.9801, 0.5382, 0.7625], ["Mg", 0.476, 0.7553, 0.8725], ["O", 0.9712, 0.5705, 0.1149], ["O", 0.4442, 0.5127, 0.0936], ["O", 0.8048, 0.2926, 0.9412], ["Mg", 0.2008, 0.1345, 0.0736], ["O", 0.9796, 0.2606, 0.4183], ["Mg", 0.1399, 0.0869, 0.8051], ["Mg", 0.8837, 0.0727, 0.6862], ["O", 0.8997, 0.8175, 0.3873], ["O", 0.6913, 0.6808, 0.1811], ["Ta", 0.1796, 0.3817, 0.8819], ["Ta", 0.2882, 0.0018, 0.3501], ["O", 0.5362, 0.2764, 0.9357], ["O", 0.8348, 0.0811, 0.2566], ["Mg", 0.4106, 0.595, 0.6919], ["Mg", 0.0339, 0.3039, 0.2501], ["O", 0.6726, 0.2399, 0.6896], ["O", 0.4809, 0.0029, 0.3008], ["O", 0.637, 0.7029, 0.9091], ["O", 0.1666, 0.4173, 0.2701], ["O", 0.4878, 0.2926, 0.5724], ["Mg", 0.952, 0.721, 0.0272], ["O", 0.2188, 0.6908, 0.1028], ["Mg", 0.5784, 0.1438, 0.5633], ["O", 0.4578, 0.909, 0.8051], ["Mg", 0.6167, 0.9234, 0.7217], ["O", 0.8194, 0.8285, 0.9985], ["O", 0.9852, 0.9487, 0.7706], ["Mg", 0.8084, 0.216, 0.44], ["O", 0.8008, 0.626, 0.468], ["O", 0.3745, 0.6165, 0.8625], ["O", 0.3303, 0.2502, 0.1144], ["Ta", 0.6141, 0.3868, 0.6467], ["O", 0.5784, 0.717, 0.4531], ["Mg", 0.7446, 0.7313, 0.3396], ["O", 0.4804, 0.7868, 0.0577], ["O", 0.2799, 0.9479, 0.1878], ["Mg", 0.0051, 0.0933, 0.3752], ["O", 0.8795, 0.5873, 0.8977], ["Mg", 0.6003, 0.489, 0.1597], ["O", 0.2202, 0.8487, 0.684], ["O", 0.1404, 0.2245, 0.927], ["O", 0.9936, 0.4614, 0.6006], ["O", 0.3818, 0.6693, 0.316], ["O", 0.1073, 0.6862, 0.3709], ["Mg", 0.4394, 0.4608, 0.9191], ["Mg", 0.3693, 0.9468, 0.6507], ["Mg", 0.2467, 0.3217, 0.3991], ["Mg", 0.6838, 0.201, 0.8574], ["O", 0.3899, 0.4168, 0.3682], ["Mg", 0.9601, 0.2285, 0.8938], ["O", 0.719, 0.4884, 0.0315], ["O", 0.7397, 0.5373, 0.6737], ["Ta", 0.8802, 0.4541, 0.0219], ["O", 0.4472, 0.0639, 0.0267], ["O", 0.5491, 0.3249, 0.2017], ["Ta", 0.4952, 0.2167, 0.0812], ["Mg", 0.7076, 0.5573, 0.8618], ["Mg", 0.5208, 0.8853, 0.4357], ["O", 0.3286, 0.3594, 0.8033], ["O", 0.5708, 0.4543, 0.7971], ["Mg", 0.0482, 0.8308, 0.3002], ["O", 0.867, 0.0721, 0.5154], ["O", 0.0217, 0.8589, 0.134]]}, "run_times": ["r²SCAN and HSE06 on the channel's crystal in our DFT code (8 atoms): 227 s on 16 vCPUs (AMD EPYC).", "melt, quench and vibrations of the glass with PET-MAD, 6 runs (115 atoms): 1,229 to 3,295 s each on 4 vCPUs (AMD EPYC, Intel Xeon).", "r²SCAN relaxation of the glass in our DFT code, 6 runs (115 atoms): 214 to 335 s each on 16 vCPUs (AMD EPYC, Intel Xeon).", "levels of the glass in our DFT code, once with HSE06 and twice with dielectric-dependent PBE0, 6 runs (115 atoms): 270 to 458 s each on 16 vCPUs (AMD EPYC, Intel Xeon).", "melt and quench of the insulator on the channel with PET-MAD, 10 runs (242 atoms): 1,206 to 2,637 s each on 16 vCPUs (AMD EPYC).", "r²SCAN relaxation of the stack in our DFT code, 10 runs (242 atoms): 223 to 637 s each on 16 vCPUs (AMD EPYC, Intel Xeon)."]}